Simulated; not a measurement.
{"formula": "Sr3TiO5", "space_group": "I4/mcm", "property": "effective masses", "method": {"name": "r²SCAN without spin–orbit coupling or phonons, as the bare bands' conductivity masses, averaged over each edge's carriers at 300 K", "program": "The DFT code and BoltzTraP2 26.3.1", "known_error": "In our tests against HSE06 with spin–orbit coupling, r²SCAN's mean masses were 8% off for the electrons of 12 semiconductors and 13% off for the holes of nine, which were mostly too light."}, "notes": ["A carrier's mass is the harmonic mean over directions.", "The distance to the next band is the least at one k-point, among the states within 0.1 eV of the edge.", "Coordinates of k are in the reciprocal axes of the conventional cell.", "The remaining notes are on the crystal's structure and ground state.", "In a wide-gap oxide of Ti, V, Nb, Ta, Mo or W, the gap in r²SCAN is typically 0 to 15% below the measured edge of absorption, by our tests."], "values": {"electron_mass_mₑ": 1.4, "electron_masses_by_direction_mₑ": {"in the ab plane": 1.8, "along c": 1.0}, "electron_density_of_states_mass_mₑ": 2.3, "effective_density_of_conduction_states_at_300_K_per_cm3": 8.5e+19, "conduction_bottom_at": "zone-boundary point k = (0.5, 0.5, 0)", "distance_to_the_next_conduction_band_eV": 0.28, "hole_mass_mₑ": 1.9, "hole_masses_by_direction_mₑ": {"in the ab plane": 1.4, "along c": 11}, "hole_density_of_states_mass_mₑ": 11, "effective_density_of_valence_states_at_300_K_per_cm3": 9.7e+20, "valence_top_at": "zone-boundary point k = (0, 0, 1)", "distance_to_the_next_valence_band_eV": 0.0}, "structure": {"cell": {"a": 6.897, "c": 11.448}, "sites": [["Sr", "4a", 0, 0, 0.25], ["Sr", "8h", 0.1791, 0.6791, 0], ["Ti", "4b", 0, 0.5, 0.25], ["O", "4c", 0, 0, 0], ["O", "16l", 0.1453, 0.6453, 0.3474]], "relaxed_in": "r²SCAN", "starting_structure": "a calculated one from the Alexandria database"}, "ground_state": {"method": "r²SCAN", "program": "dft", "energy_above_hull_meV_per_atom": 64, "magnetic_order": "none"}, "notes_on_the_results": {"notes": ["The valence band comes within 0.02 eV of its top at the zone-boundary point k = (0.5, 0.5, 0) too.", "Two bands meet at the valence top."]}, "run_times": {"this_property": ["r²SCAN single point with band energies, 2 runs (18 atoms, 32 k-points): 11 s (bands at 27 k-points) and 11 s (bands at 1 k-point) on 4 vCPUs (AMD EPYC).", "r²SCAN single point with band energies, 5 runs (18 atoms, 32 k-points): from 14 s (bands at 162 k-points) to 24 s (bands at 320 k-points) on 16 vCPUs (AMD EPYC), summing to 94 s.", "BoltzTraP2, band interpolation and Boltzmann transport (18 atoms, 8 bands, 613 irreducible k-points): 16 s on 4 vCPUs (AMD EPYC).", "Together these used 28 vCPU-minutes."]}}